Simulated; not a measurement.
{"formula": "BaSr4Mo5O15", "space_group": "P4/mmm", "property": "relaxed structure and formation energy", "method": {"name": "r²SCAN+U (U = 2.7 eV on Mo)", "program": "our DFT code", "known_error": "On oxides and halides with a U in our tests, it missed measured formation enthalpies by 0.03 eV per atom and volumes by 1% on average. Its competing phases and elements may have used any of our builds. Put on one zero, their energies agreed within 0.13 meV per atom in nine of ten, but about one magnetic run in fifty ended in another state."}, "notes": ["A learned potential took the relaxation's first steps, and DFT finished it. No distortion of lower symmetry was looked for, except any that an order of spins or orbitals brings, so the crystal may be unstable against one.", "The hull is built from a list of measured and predicted phases of these elements, in the same method. Most of those were relaxed by a learned potential and then loosely by DFT, which in a few left the potential's cell as it was.", "The energies of the metals with a U, and of O₂, F₂ and Cl₂, each have a shift that is fitted to measured formation enthalpies.", "The states at the Fermi level are averaged over about 0.1 eV.", "A label such as Sr1 counts that element's sites, in the structure's order.", "The formation energy is relative to bcc Ba, fcc Sr (ferromagnetic in r²SCAN, unlike the real metal; the moments lower that metal by about 8 meV per Sr atom), Mo's fitted energy and O₂'s fitted energy.", "In r²SCAN+U, our DFT code puts Mo₂O₃, of which our lists have no measured sample, 0.2 eV per Mo below a mixture of Mo and MoO₂, with the metal at its fitted energy. VASP, whose U acts on other orbitals, puts it 0.1 eV above. So the energy of a reaction in which trivalent Mo changes its valence is unsure by a few tenths of an eV per Mo, which can bear on the energy above the hull. The U also works against Mo–Mo bonds, and removes the pairs of MoO₂'s measured structure.", "r²SCAN+U can choose the wrong magnetic order, or give one to a crystal that really has none."], "caution": "Some of these results are doubtful; see the notes after them.", "values": {"formation_energy_eV_per_atom": -2.609, "energy_above_hull_meV_per_atom": 29, "band_gap_eV": 0.0, "states_at_fermi_level_per_eV_per_atom": 0.12, "unenhanced_sommerfeld_coefficient_mJ_per_K2_per_mol_of_atoms": 0.29, "density_g_per_cm3": 6.15, "volume_Å3_per_atom": 13.05, "magnetic_order": "antiferromagnetic", "kind_of_order_is_decided_in_this_method": false, "net_moment_μB_per_formula_unit": 0.0, "dimensions_of_bonding": 3, "is_polar": false, "nearest_neighbours_Å": {"Mo–O": 1.89, "Sr–O": 2.75, "Ba–O": 2.87}, "neighbours": {"Ba": "12 O (4 at 2.87 and 8 at 2.95 Å) [BaO₁₂ cuboctahedron]", "Sr1 and Sr2": "12 O at 2.75 to 2.87 Å [SrO₁₂ cuboctahedron]", "Mo1 and Mo2": "6 O at 2.02 to 2.07 Å [MoO₆ octahedron]", "Mo3": "6 O (1 at 1.89, 1 at 1.90 and 4 at 2.03 Å) [MoO₆ octahedron]", "O1": "2 Mo at 2.07 Å (180° apart) and 4 Ba at 2.87 Å", "O2, O3, O4 and O6": "2 Mo at 1.89 to 2.05 Å (179 to 180° apart) and 4 Sr at 2.78 to 2.87 Å", "O5": "2 Mo at 2.03 Å (176° apart), 2 Sr at 2.75 Å and 2 Ba at 2.95 Å"}, "shortest_distances_of_other_pairs_Å": {"Sr–Mo": 3.44, "Ba–Mo": 3.53, "Sr–Sr": 3.8, "Mo–Mo": 3.92, "Ba–Sr": 3.99}, "lowest_mixture_of_other_formulas": [{"formula": "SrMoO3", "space_group": "P-1", "share_of_atoms": 0.8, "formation_energy_eV_per_atom": -2.637, "structure_is_from": "the Materials Project"}, {"formula": "BaMoO3", "space_group": "P4/mmm", "share_of_atoms": 0.2, "formation_energy_eV_per_atom": -2.641, "structure_is_by_analogy": true}], "energy_above_that_mixture_meV_per_atom": 29}, "structure": {"cell": {"a": 4.054, "c": 19.849}, "sites": [["Ba", "1a", 0, 0, 0], ["Sr", "2g", 0, 0, 0.2012], ["Sr", "2g", 0, 0, 0.4044], ["Mo", "1d", 0.5, 0.5, 0.5], ["Mo", "2h", 0.5, 0.5, 0.1041], ["Mo", "2h", 0.5, 0.5, 0.3025], ["O", "1c", 0.5, 0.5, 0], ["O", "2e", 0, 0.5, 0.5], ["O", "2h", 0.5, 0.5, 0.2074], ["O", "2h", 0.5, 0.5, 0.3982], ["O", "4i", 0, 0.5, 0.1077], ["O", "4i", 0, 0.5, 0.303]], "relaxed_in": "r²SCAN+U (U = 2.7 eV on Mo)", "before_relaxation": {"source": "a guess, made by putting other elements into another crystal's structure, and relaxing or resizing it with learned potentials", "space_group": "P4/mmm", "cell": {"a": 3.983, "c": 19.942}, "sites": [["Ba", "1a", 0, 0, 0], ["Sr", "2g", 0, 0, 0.2013], ["Sr", "2g", 0, 0, 0.4005], ["Mo", "1d", 0.5, 0.5, 0.5], ["Mo", "2h", 0.5, 0.5, 0.1023], ["Mo", "2h", 0.5, 0.5, 0.3011], ["O", "1c", 0.5, 0.5, 0], ["O", "2e", 0, 0.5, 0.5], ["O", "2h", 0.5, 0.5, 0.202], ["O", "2h", 0.5, 0.5, 0.4005], ["O", "4i", 0, 0.5, 0.104], ["O", "4i", 0, 0.5, 0.3012]]}}, "notes_on_the_results": {"notes": ["Through its 12 O, Ba shares faces with 4 Ba, 2 Sr and 8 Mo, and corners with 4 Ba and 8 Sr. Through its 12 O, Sr1 shares faces with 1 Ba, 5 Sr and 8 Mo, and corners with 4 Ba and 8 Sr. Through its 12 O, Sr2 shares faces with 6 Sr and 8 Mo, and corners with 12 Sr. Through their 6 O, Mo1 and Mo3 each share faces with 8 Sr, and corners with 6 Mo (Mo–O–Mo 179 to 180°). Through its 6 O, Mo2 shares faces with 4 Ba and 4 Sr, and corners with 6 Mo (Mo–O–Mo 176 to 180°).", "Another structure of this formula, one built by analogy with a form of BaSr₄Fe₅O₁₅, in space group P4/mmm too, lies 5 meV per atom above the crystal, which counts as a tie, and has nearly the same volume.", "The magnetic order is undecided, since a last start reached a state below the one that is given, and no other orders were tried there.", "Relaxed from bonds that are long and short in turn from ion to ion, which the starting structure's symmetry forbids, the crystal reaches a state with opposed spins that lies 56 meV per Mo below the state that is given. That shifts atoms by up to 0.09 Å, and the gain includes any tilts or other moves that come with it. So it would distort, and the values are the undistorted crystal's.", "Occupations of the d shells' natural orbitals, out of 1 for each spin, with U = 2.7 eV on Mo: Mo1, majority 0.92, 0.84 × 2, 0.32, 0.31 and minority 0.29, 0.28, 0.21, 0.19 × 2; Mo2, majority 0.90 × 2, 0.69, 0.33, 0.31 and minority 0.30, 0.29, 0.24, 0.20 × 2; Mo3, majority 0.97, 0.51 × 2, 0.38, 0.34 and minority 0.35, 0.33, 0.28 × 2, 0.25.", "The electrons with a U may settle in several states, and this is the lowest that a search found in this cell.", "The crystal comes out as a metal with its U, which suits insulators: a U favours moments, and an order of charges or orbitals that would open a gap can be missed."]}, "run_times": {"relaxation_and_ground_state": ["The learned potential PET-MAD, first guess at the structure, which DFT may not use (25 atoms): 12 s on 4 vCPUs (AMD EPYC).", "Our DFT code, r²SCAN+U single point, 7 runs (25 atoms): from 14 s (50 k-points, light settings) to 90 s (32 k-points, spin-polarised) on 4 vCPUs (AMD EPYC), summing to 4.3 min.", "Our DFT code, r²SCAN+U single point, 38 runs (spin-polarised): from 14 s (50 atoms, 25 k-points, light settings) to 1.8 min (50 atoms, 25 k-points) on 16 vCPUs, summing to 28 min.", "Our DFT code, r²SCAN+U search for the lowest filling of the orbitals, 2 runs (spin-polarised, light settings): 27 s (50 atoms, 9 k-points) and 15 min (25 atoms, 16 k-points) on 4 vCPUs (AMD EPYC).", "Our DFT code, r²SCAN+U search for the lowest filling of the orbitals, 3 runs (50 atoms, 9 k-points, spin-polarised, light settings): 6.3 to 42 min each on 16 vCPUs (AMD EPYC), summing to 77 min.", "Our DFT code, r²SCAN+U single point, 9 runs (25 atoms, spin-polarised): from 44 s (32 k-points) to 10 min (50 k-points, light settings) on 4 vCPUs (AMD EPYC), summing to 34 min.", "Our DFT code, r²SCAN+U single point, 11 runs (50 atoms, spin-polarised, light settings): from 28 s to 2.1 min (both of those: 25 k-points) on 16 vCPUs (AMD EPYC), summing to 10 min.", "Our DFT code, r²SCAN+U relaxation, 13 runs (spin-polarised): from 42 s (25 atoms, 128 k-points, 8 steps) to 12 min (50 atoms, 81 k-points, 10 steps) on 16 vCPUs (AMD EPYC), summing to 37 min.", "Our DFT code, r²SCAN+U single point with band energies (50 atoms, 144 k-points, bands at 53 k-points, spin-polarised): 68 s on 16 vCPUs (AMD EPYC).", "Together these used 45 vCPU-hours."]}}